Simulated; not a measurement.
{"formula": "Rh4IrPd", "space_group": "P4/mmm", "property": "Mössbauer parameters", "of": {"nucleus": "193Ir"}, "method": {"name": "r²SCAN", "program": "dft", "known_error": "These runs use's own PAW data, which differ from the ground state's."}, "notes": ["Spin–orbit coupling is left out, which can move the gradients at and beside Ir. In our tests it moved some heavy elements' by next to nothing, and Bi's in Bi₂Se₃ by over half."], "values": {"sites": {"Ir": {"isomer_shift_mm_per_s": 0.51, "quadrupole_splitting_mm_per_s": 0.14, "Vzz_1e21_V_per_m2": 0.9, "asymmetry": 0, "Vzz_axis": "along c"}}}, "structure": {"cell": {"a": 2.702, "c": 11.499}, "sites": [["Rh", "2g", 0, 0, 0.3284], ["Rh", "2h", 0.5, 0.5, 0.1653], ["Ir", "1a", 0, 0, 0], ["Pd", "1d", 0.5, 0.5, 0.5]], "relaxed_in": "r²SCAN", "starting_structure": "a calculated one from the Alexandria database"}, "ground_state": {"method": "r²SCAN", "program": "dft", "energy_above_hull_meV_per_atom": 46, "magnetic_order": "none"}, "notes_on_the_results": {"notes": ["The parameters are for atoms at rest. Velocities are for the γ ray of 73 keV. The splitting has the sign of eQVzz, for the ground level's tabulated quadrupole moment Q of +751 mb (Stone, IAEA, INDC(NDS)-0833, 2021).", "At Ir, a coarser mesh of k-points changes the quadrupole splitting by 0.01 mm/s.", "By Löwdin's projections in the DFT code, Ir's d orbitals hold 7.83 electrons, and dxy + dx²−y² − (dxz + dyz)/2 − dz² is −0.01, with z along the axis of Vzz. These counts move charge from anions to cations, so they compare only between sites with like neighbours, and to about 0.03 electron. A positive imbalance makes Vzz more positive, but uneven p orbitals, which aren't counted, often outweigh it.", "The isomer shift is against Ir metal, from the density at the nucleus by a straight line that is fitted to the measured shifts of 7 sites. So few sites make the known error itself unsure, and five of them are complex ions, which we calculated in salts of our own choice."]}, "run_times": {"this_property": ["r²SCAN single point with electric field gradients (6 atoms, 4,410 k-points): 99 s on 4 vCPUs (Intel Xeon).", "r²SCAN single point with electric field gradients on a coarser k-mesh as a check (6 atoms, 2,312 k-points): 31 s on 4 vCPUs (Intel Xeon).", "r²SCAN single point (6 atoms, 972 k-points): 18 s on 4 vCPUs (AMD EPYC).", "Together these used 9.9 vCPU-minutes."]}}